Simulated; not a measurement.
{"formula": "Ba3ZnGa4", "space_group": "Pmmn", "property": "plasma frequency and Fermi velocity", "method": {"name": "r²SCAN", "program": "The DFT code and BoltzTraP2 26.3.1", "known_error": "In our tests on 28 metals, its plasma frequencies missed the measured ones by 13% in the median and were mostly too high, most of all in the magnets Fe and FeSn, at 1.7 and 2.6 times the measured."}, "notes": ["BoltzTraP2 interpolated the bands from 539 irreducible k-points. The sums over the Fermi surface are at 300 K, without spin–orbit coupling. The plasma frequency is Drude's, unscreened. All electrons are taken to have one mean free path λ, which isn't calculated. Correlations that make electrons heavier are left out."], "structure": {"origin_choice": 2, "cell": {"a": 6.476, "b": 12.196, "c": 6.065}, "sites": [["Ba", "2a", 0.25, 0.25, 0.0637], ["Ba", "4e", 0.25, 0.0077, 0.6758], ["Zn", "2b", 0.25, 0.75, 0.8159], ["Ga", "4e", 0.25, 0.6342, 0.1746], ["Ga", "4f", 0.5324, 0.25, 0.5438]], "relaxed_in": "r²SCAN", "starting_structure": "a calculated one from the Alexandria database"}, "values": {"plasma_frequency_eV": 1.91, "rms_fermi_velocity_1e5_m_per_s": 3.33, "resistivity_times_mean_free_path_1e-16_ohm_m2": 54.0, "lowest_plasma_frequency_eV": 0.98, "highest_plasma_frequency_eV": 2.92, "resistivity_times_mean_free_path_along_best_axis_1e-16_ohm_m2": 30.7, "resistivity_times_mean_free_path_along_worst_axis_1e-16_ohm_m2": 108}, "ground_state": {"method": "r²SCAN", "program": "dft", "energy_above_hull_meV_per_atom": 36, "magnetic_order": "none"}, "notes_on_the_results": {"notes": ["The plasma frequency is 2.92 eV along a, 1.23 along c and 0.98 along b, with a root mean square of 1.91. On their own k-mesh, these sums have 0.38 states per eV and atom at the Fermi level.", "The resistivity times λ is 30.7 × 10⁻¹⁶ Ω m² along a, 73.2 along c and 108 along b, with a harmonic mean of 54.0."]}, "run_times": {"this_property": ["r²SCAN single point with band energies, 7 runs (16 atoms, 100 k-points): from 15 s (bands at 42 k-points) to 44 s (bands at 320 k-points) on 16 vCPUs (AMD EPYC), summing to 3.6 min.", "BoltzTraP2, band interpolation and Boltzmann transport, 4 runs (16 atoms, 8 bands): from 4 s (539 irreducible k-points) to 6 s (216 irreducible k-points) on 4 vCPUs (Intel Xeon), summing to 21 s.", "Together these used 59 vCPU-minutes."]}}